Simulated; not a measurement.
{"formula": "ScCoGe2", "space_group": "Pbam", "property": "Bader charges", "method": {"name": "r²SCAN, with Bader's analysis of the density", "program": "our DFT code", "known_error": "In our tests on over 100 crystals, our DFT code's and VASP's mean charges of an element differed by 0.01 e in the median, and by about 0.3 e at most, in perchlorates, where our DFT code's match a calculation with all the electrons."}, "notes": ["Sites are numbered by element in the order of the structure's list, and are given only where an element's atoms differ by 0.05 e or more.", "A Bader charge is not an oxidation state: in a salt it's usually smaller, and in an alloy it also counts how the atoms share the space.", "Our own script averages the atoms' charges, and gives any maximum of the density on a bond between two like atoms of a non-metal or metalloid to those atoms.", "Electrons between the atoms, as in an electride, count as an atom's unless the density has a maximum there.", "The remaining notes are on the crystal's structure and ground state.", "r²SCAN puts the magnetic metals Cr, Fe and Co too low in energy beside many of their compounds, so one that has been made can seem unstable, most of all where that element is among its competing phases.", "r²SCAN can give a metal moments that are too large, or that the real one lacks, and can choose the wrong order."], "caution": "The crystal's structure or ground state is in some doubt; see the notes after the results.", "values": {"mean_charges_e": {"Sc": 1.51, "Co": -0.26, "Ge": -0.63}, "charges_of_unlike_sites_e": {"Co1": -0.29, "Co2": -0.24, "Ge1": -1.12, "Ge2": -0.94, "Ge3": -0.49, "Ge4": -0.27, "Ge5": -0.47}, "mean_basin_volumes_Å3": {"Sc": 10.8, "Co": 13.0, "Ge": 18.6}}, "structure": {"cell": {"a": 9.179, "b": 10.082, "c": 7.907}, "sites": [["Sc", "4g", 0.1652, 0.1794, 0], ["Sc", "8i", 0.1747, 0.4508, 0.2405], ["Co", "4e", 0, 0, 0.2477], ["Co", "8i", 0.0894, 0.7448, 0.2527], ["Ge", "4g", 0.0402, 0.6213, 0], ["Ge", "4g", 0.1249, 0.8988, 0], ["Ge", "4h", 0.0433, 0.6199, 0.5], ["Ge", "4h", 0.1236, 0.9072, 0.5], ["Ge", "8i", 0.1576, 0.1804, 0.3436]], "relaxed_in": "r²SCAN", "starting_structure": "a measured one from the Crystallography Open Database"}, "ground_state": {"method": "r²SCAN", "program": "our DFT code", "energy_above_hull_meV_per_atom": 6, "magnetic_order": "ferrimagnetic", "kind_of_order_is_decided_in_this_method": false}, "notes_on_the_results": {"notes": ["The remaining notes are on the crystal's structure and ground state.", "In its magnetic order, a distortion shifts atoms by up to 0.01 Å, which is averaged out in the structure that is given."]}, "run_times": {"this_property": ["Our DFT code, r²SCAN single point with Bader charges (48 atoms, 120 k-points, spin-polarised): 16 min on 16 vCPUs (AMD EPYC)."]}}